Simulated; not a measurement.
{"formula": "Sr3Ga2P4", "space_group": "C2/c", "property": "Bader charges", "method": {"name": "r²SCAN, with Bader's analysis of the density", "program": "our DFT code", "known_error": "In our tests on over 100 crystals, our DFT code's and VASP's mean charges of an element differed by 0.01 e in the median, and by about 0.3 e at most, in perchlorates, where our DFT code's match a calculation with all the electrons."}, "notes": ["Sites are numbered by element in the order of the structure's list, and are given only where an element's atoms differ by 0.05 e or more.", "A Bader charge is not an oxidation state: in a salt it's usually smaller, and in an alloy it also counts how the atoms share the space.", "Our own script averages the atoms' charges, and gives any maximum of the density on a bond between two like atoms of a non-metal or metalloid to those atoms.", "The remaining notes are on the crystal's structure and ground state.", "The gap in r²SCAN is typically 20 to 30% too narrow, by our tests."], "caution": "The crystal's structure or ground state is in some doubt; see the notes after the results.", "structure": {"cell": {"a": 13.201, "b": 10.217, "c": 6.663, "beta": 90.45}, "sites": [["Sr", "4e", 0, 0.1003, 0.25], ["Sr", "8f", 0.1235, 0.3712, 0.5398], ["Ga", "8f", 0.2037, 0.1205, 0.9173], ["P", "8f", 0.1195, 0.3231, 0.0227], ["P", "8f", 0.1581, 0.0817, 0.5758]], "relaxed_in": "r²SCAN", "starting_structure": "a calculated one from the Materials Project"}, "values": {"mean_charges_e": {"Sr": 1.45, "Ga": 0.8, "P": -1.49}, "charges_of_unlike_sites_e": {"P1": -1.53, "P2": -1.44}, "mean_basin_volumes_Å3": {"Sr": 19.8, "Ga": 15.2, "P": 33.7}}, "ground_state": {"method": "r²SCAN", "program": "our DFT code", "energy_above_hull_meV_per_atom": 0, "magnetic_order": "none"}, "notes_on_the_results": {"notes": ["The remaining notes are on the crystal's structure and ground state.", "Learned potentials relaxed some other structures of this formula and put them higher, and DFT didn't calculate them, so one may still be lower."]}, "run_times": {"this_property": ["Our DFT code, r²SCAN single point with Bader charges (18 atoms, 90 k-points): 7 s on 16 vCPUs (AMD EPYC)."]}}